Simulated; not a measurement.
{"formula": "CaSiO3", "space_group": "P-1", "property": "refractive index and optical absorption", "method": {"name": "r²SCAN by independent particles, moved to HSE06's gap, without excitons, local fields, phonons or spin–orbit coupling", "program": "dft", "known_error": "In our tests on 54 crystals with direct gaps over 1.2 eV, it missed the refractive index measured below the gap by 3% on average, while Abbe numbers were about a quarter too high, and absorption near the edge was often only half the measured."}, "notes": ["The onsets share the error of HSE06's gap. In our tests on 19 crystals other than halides to which it gave over 6 eV, HSE06 missed the measured gap, mostly an edge of absorption, by 0.65 eV on average, and was usually too narrow.", "The remaining notes are on the crystal's structure and ground state.", "A real form can lie above another if it is made at high pressure or temperature. DFT can also misrank two forms, as r²SCAN puts rutile above anatase, and hcp Co above bcc.", "The gap in r²SCAN is typically 20 to 30% too narrow, by our tests."], "values": {"refractive_index_at_long_wavelengths": 1.65, "electronic_permittivity": 2.73, "refractive_index_at_589_nm": 1.67, "birefringence_at_long_wavelengths": 0.007, "birefringence_at_589_nm": 0.007, "abbe_number": 69, "onset_of_direct_absorption_at_1_per_μm_eV": 7.19, "onset_above_band_gap_eV": 0.59, "onset_of_direct_absorption_at_10_per_μm_eV": 8.13, "direct_absorption_at_589_nm_per_μm": 0, "efficiency_of_an_ideal_solar_cell_0.5_μm_thick_by_direct_absorption_percent": 0.0}, "measured": ["Measured: refractive index 1.632 (wollastonite, at 589 nm, single listed value).", "Measured: refractive index 1.63 (wollastonite, at 589 nm).", "Measured: refractive index 1.61 (wollastonite, at 589 nm, anisotropic crystal).", "Measured: size of the birefringence 0.014 (wollastonite, triclinic, at 589 nm, natural mineral).", "Measured: size of the birefringence 0.014 (wollastonite, single crystal, at 589 nm)."], "structure": {"cell": {"a": 6.653, "b": 6.696, "c": 9.276, "alpha": 69.73, "beta": 83.48, "gamma": 75.99}, "sites": [["Ca", "2i", 0.0741, 0.4214, 0.3354], ["Ca", "2i", 0.238, 0.2554, 0.0005], ["Ca", "2i", 0.41, 0.7677, 0.3524], ["Si", "2i", 0.0428, 0.0219, 0.6988], ["Si", "2i", 0.2704, 0.7736, 0.9845], ["Si", "2i", 0.3927, 0.661, 0.7062], ["O", "2i", 0.0431, 0.7305, 0.4035], ["O", "2i", 0.1281, 0.6001, 0.0603], ["O", "2i", 0.1364, 0.0044, 0.8628], ["O", "2i", 0.1399, 0.1106, 0.264], ["O", "2i", 0.2449, 0.9012, 0.6135], ["O", "2i", 0.2677, 0.471, 0.7431], ["O", "2i", 0.386, 0.8432, 0.0946], ["O", "2i", 0.4127, 0.3831, 0.4058], ["O", "2i", 0.4534, 0.6898, 0.8648]], "relaxed_in": "r²SCAN", "starting_structure": "a measured one from the Crystallography Open Database"}, "ground_state": {"method": "r²SCAN", "program": "dft", "energy_above_hull_meV_per_atom": 14, "magnetic_order": "none"}, "notes_on_the_results": {"notes": ["Every transition is moved up by 1.05 eV, which makes the least direct gap 6.59 eV, as in HSE06. That is also its band gap.", "The transition across r²SCAN's least direct gap, at Γ, is weak: its Kane energy 2|p|²/m is 0.08 eV, as a mean over polarisations. The first transition at that point whose mean Kane energy is 1 eV or more lies 0.61 eV higher.", "Direct absorption that is under 1 per μm, but can still matter in a thick piece, begins at the least direct gap of 6.59 eV.", "Some polarisation reaches 1 per μm at 7.10 eV, and at 7.21 eV all of them do, a spread of 0.11 eV.", "Up to 14 eV, the mean ε₂, smoothed, has a peak of 3.9 at 10.2 eV.", "The remaining notes are on the crystal's structure and ground state.", "The crystal lies 14 meV per atom above another structure of this formula, a measured one (COD 9005777) in space group P-1 too but with its atoms arranged differently."]}, "run_times": {"this_property": ["HSE06 single point with band energies (30 atoms, 18 k-points, bands at 1 k-point): 61 s on 16 vCPUs (AMD EPYC).", "r²SCAN single point with independent-particle optics, 2 runs (30 atoms, 60 k-points): 17 s (1 k-point for the optics, 89 empty bands) and 10 min (120 empty bands) on 16 vCPUs (AMD EPYC).", "Together these used 3.1 vCPU-hours."]}}